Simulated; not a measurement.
{"formula": "Tl3CeSm2S6", "space_group": "C2/m", "property": "a calculation that gave no result", "of": {"calculation": "an absorption spectrum", "settings": {"gap": "HSE06", "wavelength": 589, "thickness": 500}}, "method": {"name": "an absorption spectrum, for the crystal as relaxed in r²SCAN+rVV10", "program": "our DFT code"}, "notes": ["The remaining notes are on the crystal's structure and ground state.", "Sm is calculated as trivalent, with its 4f electrons held in the core, so their moment and levels are left out. Its PAW file is pslibrary's, regenerated with an added f projector that was set by agreement with VASP.", "r²SCAN leaves the 4f electron of trivalent Ce at the Fermi level, which can make an insulator a metal. A partly filled 4f shell has several states in r²SCAN, and a calculation can end in one that is up to 0.1 eV per atom above the lowest. Sm's empty 4f level may really lie below the conduction band, and narrow the gap.", "The ground state leaves out spin–orbit coupling, which may narrow its gap.", "The ground state's band edges weren't searched for again with spin–orbit coupling, so its gap with that may be too wide. The ground state's two gaps alone don't show whether spin–orbit coupling has inverted the bands.", "r²SCAN+rVV10 can choose the wrong magnetic order, or give one to a crystal that really has none."], "caution": "The crystal's structure or ground state is in some doubt; see the notes after the results.", "structure": {"cell": {"a": 7.137, "b": 12.357, "c": 7.793, "beta": 107.76}, "sites": [["Tl", "2a", 0, 0, 0], ["Tl", "4g", 0, 0.3338, 0], ["Ce", "2d", 0, 0.5, 0.5], ["Sm", "4h", 0, 0.1666, 0.5], ["S", "4i", 0.2301, 0, 0.7044], ["S", "8j", 0.2376, 0.3309, 0.7056]], "relaxed_in": "r²SCAN+rVV10", "starting_structure": "a calculated one from the Alexandria database"}, "ground_state": {"method": "r²SCAN+rVV10", "program": "our DFT code", "energy_above_hull_meV_per_atom": 0, "magnetic_order_without_the_4f_moments_of_Sm": "ferromagnetic", "kind_of_order_is_decided_in_this_method": false}, "notes_on_the_results": {"notes": ["The electrons settled in another state when the spectrum was calculated.", "The remaining notes are on the crystal's structure and ground state.", "The magnetic order is undecided, since the lowest states are too close to rank with confidence.", "Beside the open 4f shell of trivalent Ce, the gap in r²SCAN+rVV10 usually opens at the 4f levels, and one of this size was typically a third of HSE06's in our tests."]}, "run_times": {"this_calculation": ["Our DFT code, r²SCAN+rVV10 single point with independent-particle optics (12 atoms, 160 k-points, 81 empty bands, k·p interpolation between the k-points, spin-polarised): 22 min on 16 vCPUs (Intel Xeon)."]}}